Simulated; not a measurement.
{"material": "amorphous B₅₂C₄₈ at 2.981 g/cm³", "nominal_atomic_percent": {"B": 52.0, "C": 48.0}, "how_its_cells_were_made": "Learned potentials (NEPs) cooled 6 melts of about 100 atoms (starting temperature 3700 to 4400 K) at 8.1 to 150 K/ps, at the stated density. Of several coolings of each, the amorphous one of lowest energy was annealed by the learned potential PET-MAD. The amorphous ones were 6 from NEP89. VASP, in r²SCAN+rVV10 without spin, then relaxed each glass's atoms at 0 K. Springs hindered gas molecules from forming while it was hot. The density is an input. So fast a quench leaves far more dangling bonds than a real film has, and the composition may really crystallise or unmix.", "cell": "Number 3 of 6. One cell's values scatter about the glass's.", "atoms_in_the_cell": {"B": 52, "C": 48}, "structure": {"method": "A learned potential's quench, last relaxed in r²SCAN+rVV10 by our DFT code.", "cubic_cell_side_angstrom": 8.592, "positions_angstrom": {"B": [[7.58, 4.12, 6.76], [1.43, 5.46, 2.24], [4.09, 8.53, 5.58], [8.24, 7.58, 5.9], [6.97, 4.61, 5.23], [7.92, 3.05, 8.09], [2.26, 3.43, 7.48], [0.96, 4.67, 3.67], [1.33, 3.75, 6.14], [3.42, 3.58, 6.24], [5.02, 0.31, 3.3], [5.68, 6.92, 4.92], [6.79, 8.44, 2.6], [2.28, 7.2, 2.65], [5.46, 0.12, 1.5], [4.17, 5.1, 5.92], [6.55, 1.84, 6.0], [6.55, 5.4, 6.77], [4.14, 3.78, 1.0], [0.52, 4.11, 7.62], [1.9, 3.74, 2.46], [0.41, 7.66, 3.31], [2.2, 7.12, 5.17], [3.7, 1.9, 0.5], [3.69, 4.8, 7.57], [0.06, 0.83, 5.32], [3.75, 6.55, 6.77], [8.5, 3.86, 0.93], [4.15, 8.01, 0.79], [4.01, 0.98, 2.03], [5.14, 6.15, 2.4], [6.83, 0.61, 7.82], [0.34, 2.55, 5.59], [1.13, 6.68, 7.58], [6.28, 1.11, 3.99], [0.56, 5.93, 4.83], [7.97, 3.36, 4.11], [7.03, 2.33, 3.07], [4.94, 2.17, 4.41], [6.17, 4.94, 0.79], [3.07, 5.95, 1.77], [1.36, 1.82, 0.8], [0.11, 2.09, 2.95], [6.33, 2.32, 1.39], [3.81, 4.52, 3.74], [0.18, 7.69, 0.25], [8.33, 0.86, 0.68], [2.09, 1.16, 6.94], [6.05, 3.6, 7.73], [5.87, 3.56, 2.89], [2.61, 0.78, 3.0], [2.83, 3.09, 3.74]], "C": [[3.14, 1.24, 5.62], [2.37, 4.79, 8.55], [2.92, 7.26, 1.09], [3.0, 4.47, 5.02], [0.34, 5.43, 1.12], [4.78, 1.39, 8.13], [2.38, 7.16, 6.75], [6.76, 7.8, 5.57], [2.36, 1.67, 4.28], [7.54, 1.19, 2.04], [4.52, 7.8, 4.27], [6.19, 5.02, 2.49], [1.89, 7.89, 0.24], [0.83, 2.85, 1.79], [4.43, 3.11, 3.33], [6.19, 7.89, 7.0], [1.12, 0.24, 1.08], [6.95, 3.52, 0.63], [7.37, 3.09, 5.55], [7.23, 5.74, 3.06], [5.34, 2.19, 6.98], [5.66, 5.42, 5.45], [0.74, 7.47, 4.8], [5.93, 1.05, 0.39], [8.16, 1.51, 7.8], [4.9, 4.45, 8.47], [4.64, 2.6, 1.9], [3.88, 5.88, 3.15], [4.05, 0.01, 7.96], [8.01, 6.66, 1.18], [6.88, 6.69, 7.63], [1.09, 5.38, 8.41], [7.07, 0.61, 5.18], [5.6, 7.19, 1.34], [1.38, 8.5, 2.5], [8.31, 7.22, 7.37], [4.32, 2.34, 5.86], [4.7, 7.84, 6.89], [0.54, 1.33, 6.69], [8.02, 5.07, 4.06], [2.37, 2.21, 8.37], [3.23, 7.04, 3.92], [2.55, 8.44, 7.61], [2.75, 4.52, 1.32], [1.61, 4.86, 5.06], [7.71, 7.1, 2.64], [0.83, 1.77, 4.28], [6.64, 6.44, 0.5]]}}, "density": {"method": "It's an input.", "g_per_cm3": 2.98}, "pressure": {"method": "The static pressure at that density, in r²SCAN+rVV10 by our DFT code.", "known_error": "It was within 1.5 GPa of VASP's in 19 films. It depends on the quench, and isn't a prediction of a deposited film's stress.", "caution": "Some of these results are doubtful; see the notes after them.", "gpa": 24.8, "notes_on_the_results": {"caution": ["At this density the quenched network is strongly compressed, so the values below aren't those of a film that is free of stress."]}}, "thermal_conductivity": {"method": "Calculated by the harmonic theory of Allen and Feldman, in r²SCAN+rVV10 without spin, by our plane-wave PAW DFT code. That relaxed the cell's atoms again at its volume, to 0.003 eV/Å, and found its force constants by perturbation theory, at 500 eV and the k-point (¼, ¼, ¼). They were interpolated to 4×4×4 wavevectors. The long-ranged forces of the Born charges are left out in this cell, where the filled and empty levels at that k-point, which may be a defect's, lie within 0.5 eV, and the levels there are smeared by 0.05 eV. A mode's diffusivity sums its couplings to the others by the heat flux, and we gave that sum's delta function a Gaussian's standard deviation of 2.5 meV, which is four spacings of the lower half of the modes. The modes have Bose–Einstein statistics, and the structure is frozen at every temperature. Anharmonicity, the long free paths of sound waves, any electrons' heat and a film's interfaces are left out.", "known_error": "It failed its check, and can read far too low. For 17 films of silicon nitride, silicon and carbon at room temperature, it gave a median 0.7 of the measured value, and 0.4 to 1.0 for eight in ten. It told them apart no better than one constant does. Hydrogenated silicon came out at a third of the measured value, and a bulk diamond-like carbon at under a tenth. Three carbon films read 0.8 to 1.5 at room temperature, and 0.4 to 0.9 at 100 K.", "cautions": ["Some of these results are doubtful; see the notes after them."], "at_300_k_w_per_m_k": 2.09, "along_x_y_and_z_at_300_k_w_per_m_k": [2.23, 1.93, 2.11], "by_temperature_w_per_m_k": {"100 K": 0.48, "150 K": 0.937, "200 K": 1.39, "250 K": 1.77, "300 K": 2.09, "400 K": 2.54, "500 K": 2.83, "600 K": 3.01}, "notes_on_the_results": {"cautions": ["In this cell, halving or doubling the Gaussian changes the value at 100 K by 26%."]}}, "run_times": ["r²SCAN+rVV10 relaxation, perturbation theory and Allen–Feldman sums in our DFT code (100 atoms): 315 s on 16 vCPUs (AMD EPYC)."]}